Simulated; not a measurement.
{"formula": "NbPd2Se3", "space_group": "P2_1/m", "property": "Bader charges", "method": {"name": "r²SCAN+rVV10, with Bader's analysis of the density", "program": "our DFT code", "known_error": "In our tests on over 100 crystals, our DFT code's and VASP's mean charges of an element differed by 0.01 e in the median, and by about 0.3 e at most, in perchlorates, where our DFT code's match a calculation with all the electrons."}, "notes": ["Sites are numbered by element in the order of the structure's list, and are given only where an element's atoms differ by 0.05 e or more.", "A Bader charge is not an oxidation state: in a salt it's usually smaller, and in an alloy it also counts how the atoms share the space.", "Our own script averages the atoms' charges, and gives any maximum of the density on a bond between two like atoms of a non-metal or metalloid to those atoms.", "Electrons between the atoms, as in an electride, count as an atom's unless the density has a maximum there."], "values": {"mean_charges_e": {"Pd": -0.08, "Nb": 1.6, "Se": -0.48}, "charges_of_unlike_sites_e": {"Pd1": -0.13, "Pd2": -0.04, "Se1": -0.31, "Se2": -0.53, "Se3": -0.59}, "mean_basin_volumes_Å3": {"Pd": 17.9, "Nb": 13.1, "Se": 25.6}}, "structure": {"cell": {"a": 7.135, "b": 3.602, "c": 9.903, "beta": 99.15}, "sites": [["Pd", "2e", 0.0814, 0.25, 0.4241], ["Pd", "2e", 0.6131, 0.25, 0.0866], ["Nb", "2e", 0.2118, 0.25, 0.7057], ["Se", "2e", 0.5582, 0.25, 0.8136], ["Se", "2e", 0.69, 0.25, 0.4705], ["Se", "2e", 0.9689, 0.25, 0.167]], "relaxed_in": "r²SCAN+rVV10", "starting_structure": "a calculated one from the Alexandria database"}, "ground_state": {"method": "r²SCAN+rVV10", "program": "our DFT code", "energy_above_hull_meV_per_atom": 94, "magnetic_order": "none"}, "run_times": {"this_property": ["Our DFT code, r²SCAN+rVV10 single point with Bader charges (12 atoms, 360 k-points): 24 s on 16 vCPUs (AMD EPYC)."]}}